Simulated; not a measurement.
{"formula": "Ba4B2ON4", "space_group": "Cmce", "property": "point defect", "of": {"defect": "C on O's site"}, "method": {"name": "r²SCAN supercell at one k-point, searched from several starting structures in PBEsol, relaxed in VASP, given its energies by single points in our DFT code, corrected for its size, and set against HSE06's band edges", "program": "VASP 6.6.1 for the supercells' structures, with our DFT code for their energies, our DFT code for the band edges and the permittivity, and pydefect 0.10.1 for the correction", "known_error": "Twenty-four acceptors' levels were 0.26 eV from measured ones on average, and mostly too deep; formation energies were 0.5 eV off for Schottky and Frenkel pairs, nearly all in halides, and a like calculation of neutral oxygen vacancies was 0.8 eV off. All those tests but the oxygen vacancies' had VASP's energies for the supercells, and not our DFT code's. The cells weren't relaxed again in our DFT code, which would usually change the energies only slightly. A capture's relaxation and emission peak are more sensitive to that."}, "notes": ["Charges from +4 to −2 were calculated, in a supercell of 66 atoms whose images lie 10.3 Å apart. There, at one mean-value k-point, away from Γ, VASP relaxed 27 defect structures with PBEsol, and then, with r²SCAN, the best at each charge that the defect held. A relaxation stops, often at its first step in the second functional, once it is predicted to gain under 4 meV more in the first or 8 meV in the second, and that gain is counted. One that runs out of steps may have up to 50 meV left. The size correction (after Kumagai and Oba) uses a static permittivity of 16.3 to 18.0 by axis.", "The remaining notes are on the crystal's structure and ground state.", "The gap in r²SCAN is typically 20 to 30% too narrow, by our tests."], "caution": "Some of these results are doubtful; see the notes after them.", "values": {"host_band_gap_eV": 4.0, "stable_charges": null, "transition_levels": [{"charges": "+4/+3", "above_valence_band_eV": 1.38, "below_conduction_band_eV": 2.62}, {"charges": "+3/+2", "above_valence_band_eV": null, "below_conduction_band_eV": null}, {"charges": "+2/+1", "above_valence_band_eV": null, "below_conduction_band_eV": null}, {"charges": "+1/0", "above_valence_band_eV": 1.6, "below_conduction_band_eV": 2.41}, {"charges": "0/-1", "above_valence_band_eV": 2.47, "below_conduction_band_eV": 1.54}, {"charges": "-1/-2", "above_valence_band_eV": 3.27, "below_conduction_band_eV": 0.74}], "formation_energy_with_fermi_level_at_valence_band_top_eV": {"+4": -2.86, "+3": -1.49, "+2": null, "+1": 1.7, "0": 3.3, "-1": 5.77, "-2": 9.03}, "formation_energy_with_fermi_level_in_mid_gap_eV": 3.3, "growth_for_these_energies": {"favours_the_defect": "most", "chemical_potentials_from_elements_at_0_K_eV": {"C": -0.2, "O": -5.5}, "in_equilibrium_with": ["solid Ba₃B₂N₄ from the Materials Project", "solid Ba₂C₃ from our own calculations", "solid Ba₂O from our own calculations"]}, "unpaired_electrons": {"+4": 0, "+3": 1, "+2": 0, "+1": 3, "0": 2, "-1": 1, "-2": 0}}, "structure": {"cell": {"a": 15.813, "b": 7.295, "c": 7.323}, "sites": [["Ba", "8d", 0.1741, 0, 0], ["Ba", "8f", 0, 0.1936, 0.3065], ["B", "8d", 0.3623, 0, 0], ["O", "4a", 0, 0, 0], ["N", "16g", 0.1342, 0.13, 0.6289]], "relaxed_in": "r²SCAN", "starting_structure": "a measured one from the Crystallography Open Database"}, "ground_state": {"method": "r²SCAN", "program": "our DFT code", "energy_above_hull_meV_per_atom": 0, "magnetic_order": "none"}, "notes_on_the_results": {"notes": ["Aligned by the mean electrostatic potential, HSE06's valence-band top lies 0.53 eV below r²SCAN's, and its conduction-band bottom 0.27 eV above r²SCAN's, whose gap is 3.20 eV with the supercell's settings. Unless it is said below, a deep level stays put while those edges move, so its depth changes by that edge's shift.", "The formation energies and levels are from single points in our DFT code with r²SCAN, at the same k-point, on the structures that VASP relaxed: the perfect cell's and the defect's at charges of +4, +3, +2, +1, 0, −1 and −2, and also as the trapped hole distorts it. The elements' energies are our DFT code's too, as the chemical potentials are. The structures, the spins, the orbitals that decide which states count and the relaxation that follows a capture are VASP's. So are r²SCAN's own gap and band edges above, and the energy by which the perfect crystal traps a carrier, which therefore compares only roughly with the energies here.", "At a charge of −2, it has 6 Ba at 2.66 to 2.70 Å, where O had 6 Ba at 2.65 to 2.75 Å. At a charge of −1, with one unpaired electron and 61% of the atoms' spin on one C, it has 6 Ba at 2.59 to 2.80 Å, where O had 6 Ba at 2.65 to 2.75 Å. At a charge of 0, with two unpaired electrons and 67% of the atoms' spin on one C, it has 6 Ba at 2.70 to 2.90 Å, where O had 6 Ba at 2.65 to 2.75 Å. At a charge of +1, with three unpaired electrons and 72% of the atoms' spin on one C, it has 6 Ba at 2.76 to 2.93 Å, where O had 6 Ba at 2.65 to 2.75 Å. At a charge of +3, with one unpaired electron and 41% of the atoms' spin on two Ba, it has 1 O at 1.32 Å, 1 N at 1.34 Å and 2 Ba at 2.79 Å, where O had 6 Ba at 2.65 to 2.75 Å (of which 4 Ba are now 3.25 to 5.62 Å away), and lies 3.2 Å off the site, and one O atom has moved 2.5 Å off its site.", "The closed shell at a charge of +2 came out unstable beside a stable open one, from whose structure it wasn't started. So a lower form or spin of it may have been missed, and its energy and levels aren't settled.", "These numbers aren't settled, and are only for information. With the Fermi level at the valence-band top, the formation energy came out at 1.01 eV at a charge of +2. Counted from the valence-band top, the runs put the level (+3/+1) at 1.59 eV.", "N₂ and O₂ are taken as no richer than at 1000 K and 1 bar, and all else is at 0 K. With the Fermi level less than 0.72 eV above the valence-band top its energy is below zero, so it would form until it had pushed the Fermi level back.", "The size correction reaches 1.6 eV, so the energy at a charge of +4 is less sure. Its structure at a charge of +4 and +2 isn't described here, and may differ by bonds that are broken or made. No charge more positive than +4 was calculated, though it may reach one, so a level may be missing, and the formation energy too high. Each charge's spin was chosen at a k-point that splits degenerate levels, and in PBEsol unless another came close there, so a higher one may be the true one. At a charge of +3 it has moved so far that it is really an interstitial beside a vacancy. Only the nearest neighbours are listed, so longer bonds may be left out. HSE06 often makes so wide a gap too narrow, by a few tenths of an eV or, in the widest, by over 2 eV, so levels may lie further from one edge or both than is given, and one just inside the true gap may be missed. The edges' error also passes into the formation energies of charged states, and of those with a shallow or localised carrier.", "With two or more holes, this defect may have a lower structure than the search found, since the atoms around it can then bond or move in more ways than were tried. So the values that this is likeliest to change aren't given, and the others are for the structures that were found."]}, "run_times": {"this_property": ["Our DFT code, r²SCAN single point (22 atoms, 36 k-points): 8 s on 4 vCPUs (AMD EPYC).", "Our DFT code, HSE06 single point with band energies, 2 runs (22 atoms, 3×3×3 k-mesh): 55 s (bands at 1 k-point) and 2.9 min (bands at 2 k-points) on 16 vCPUs.", "Our DFT code, r²SCAN single point with band energies (22 atoms, 48 k-points, bands at 4 k-points): 15 s on 4 vCPUs (AMD EPYC).", "Our DFT code, r²SCAN DFPT Γ-point phonons, permittivity and Born charges with their ground state (22 atoms, 36 k-points, further k-points of its own for the field's response): 55 s on 16 vCPUs (AMD EPYC).", "pydefect, finite-size charge corrections, 40 runs: 1 to 6 s each on 4 vCPUs, summing to 1.9 min.", "Our DFT code, r²SCAN single point, 9 runs (66 atoms, 1 k-point): from 30 s to 2.2 min (spin-polarised, charged cell) on 4 vCPUs (Intel Xeon), summing to 10 min.", "Our DFT code, r²SCAN single point with band energies (22 atoms, 48 k-points, bands at 13 k-points): 36 s on 4 vCPUs (Intel Xeon).", "Its runs, timed or not, include those on the perfect crystal, and any on an element, but not those behind its hull of competing phases."]}}